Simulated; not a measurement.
{"formula": "CaPm3Mn4O12", "space_group": "Pm", "property": "band gap", "method": {"name": "HSE06, without phonons or spin–orbit coupling", "program": "our DFT code", "known_error": "In our tests HSE06 and r²SCAN disagreed on which magnets are half-metals, as on Co₂MnSi and Co₂FeSi, and we have no test of one spin's gap against measurement."}, "notes": ["HSE06 exaggerates a metal's splitting of the spins, and can make a half-metal of one that really has no such gap, or no moments.", "The calculation keeps the crystal's symmetry, so it could miss a gap that needs orbitals or charges to order, or atoms to pair.", "The remaining notes are on the crystal's structure and ground state.", "Pm is calculated as trivalent, with its 4f electrons held in the core, so their moment and levels are left out. Its PAW file is pslibrary's, regenerated with an added f projector that was set by agreement with VASP.", "r²SCAN+U can choose the wrong magnetic order, or give one to a crystal that really has none."], "caution": "The crystal's structure or ground state is in some doubt; see the notes after the results.", "structure": {"cell": {"a": 5.395, "b": 7.657, "c": 5.515, "beta": 89.88}, "sites": [["Ca", "1a", -0.0023, 0, -0.0094], ["Pm", "1a", 0.4753, 0, 0.494], ["Pm", "1b", 0.4968, 0.5, 0.3951], ["Pm", "1b", 0.9754, 0.5, 0.8953], ["Mn", "2c", 0.4859, 0.247, 0.9452], ["Mn", "2c", 0.9873, 0.2473, 0.4426], ["O", "1a", 0.5688, 0, 0.9237], ["O", "1a", 0.9056, 0, 0.42], ["O", "1b", 0.0647, 0.5, 0.4628], ["O", "1b", 0.4053, 0.5, 0.9602], ["O", "2c", 0.1992, 0.2075, 0.7341], ["O", "2c", 0.2816, 0.2122, 0.2401], ["O", "2c", 0.6984, 0.2932, 0.6538], ["O", "2c", 0.772, 0.2977, 0.1559]], "relaxed_in": "r²SCAN+U (U = 1.7 eV on Mn)", "starting_structure": "a guess, made by putting other elements into another crystal's structure, and relaxing or resizing it with learned potentials"}, "values": {"band_gap_eV": 0.0, "gap_of_one_spin_eV": 4.98, "sizes_of_the_largest_moments_within_atomic_spheres_μB": {"Mn": 3.31}}, "ground_state": {"method": "r²SCAN+U", "program": "our DFT code", "energy_above_hull_meV_per_atom": 0, "band_gap_eV": 0.0, "magnetic_order_without_4f_moments": "ferromagnetic", "kind_of_order_is_decided_in_this_method": false}, "notes_on_the_results": {"notes": ["It is a half-metal in HSE06: the minority spin has a gap of 4.98 eV, with the Fermi level about 2.6 eV above the gap's lower edge.", "In r²SCAN+U it is a half-metal too.", "The remaining notes are on the crystal's structure and ground state.", "The ground state's Fermi level lies about 1.3 eV above a gap of about 0.5 eV, with 3 electrons between them for every 20 atoms.", "The crystal comes out as a metal with its U, which suits insulators: a U favours moments, and an order of charges or orbitals that would open a gap can be missed."]}, "run_times": {"this_property": ["Our DFT code, HSE06 single point with band energies, 2 runs (20 atoms, 64 k-points, bands at 5 k-points, spin-polarised): 12 to 13 min each on 16 vCPUs (Intel Xeon).", "Our DFT code, PBEsol+U single point, 6 runs (20 atoms, 12 k-points, spin-polarised): 20 to 37 s each on 4 vCPUs (Intel Xeon), summing to 2.8 min.", "Our DFT code, PBEsol+U search for the lowest filling of the orbitals (20 atoms, 12 k-points, spin-polarised, light settings): 3.2 min on 4 vCPUs (Intel Xeon).", "Together these used 7.0 vCPU-hours."]}}